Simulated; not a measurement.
{"formula": "Ba3TeS2", "space_group": "P-3m1", "property": "refractive index and optical absorption", "method": {"name": "r²SCAN+rVV10 by independent particles, moved to HSE06's gap, without excitons, local fields, phonons or spin–orbit coupling", "program": "dft", "known_error": "In our tests on 54 crystals with direct gaps over 1.2 eV, it missed the refractive index measured below the gap by 3% on average, while Abbe numbers were about a quarter too high, and absorption near the edge was often only half the measured."}, "notes": ["If p, d or f levels of Te form a band edge, spin–orbit coupling mixes them, which can brighten a weak or forbidden transition, though not one that parity forbids, and can shrink the spread between polarisations.", "The onsets share the error of HSE06's gap. In our tests on 150 semiconductors to which it gave 1 to 4 eV, HSE06 missed the measured gap by 0.3 eV on average, and was up to about 1 eV too narrow in ionic ones.", "The remaining notes are on the crystal's structure and ground state.", "The gap in r²SCAN+rVV10 is typically 20 to 30% too narrow, by our tests.", "With spin–orbit coupling a gap in r²SCAN+rVV10 is usually too narrow, so it needn't be nearer the real one than the gap without."], "caution": "Some of these results are doubtful; see the notes after them.", "values": {"refractive_index_at_long_wavelengths": 2.21, "electronic_permittivity": 4.88, "refractive_index_at_589_nm": 2.36, "birefringence_at_long_wavelengths": 0.01, "birefringence_at_589_nm": 0.006, "abbe_number": null, "onset_of_direct_absorption_at_1_per_μm_eV": 2.65, "onset_above_band_gap_eV": 0.36, "onset_of_direct_absorption_at_10_per_μm_eV": 3.13, "direct_absorption_at_589_nm_per_μm": 0, "efficiency_of_an_ideal_solar_cell_0.5_μm_thick_by_direct_absorption_percent": 8.1}, "structure": {"cell": {"a": 4.654, "c": 11.467}, "sites": [["Ba", "1a", 0, 0, 0], ["Ba", "2d", "1/3", "2/3", 0.3124], ["Te", "1b", 0, 0, 0.5], ["S", "2d", "1/3", "2/3", 0.8436]], "relaxed_in": "r²SCAN+rVV10", "starting_structure": "a calculated one from the Open Quantum Materials Database"}, "ground_state": {"method": "r²SCAN+rVV10", "program": "dft", "energy_above_hull_meV_per_atom": 27, "magnetic_order": "none"}, "notes_on_the_results": {"notes": ["Every transition is moved up by 0.50 eV, which makes the least direct gap 2.64 eV, as in HSE06. The band gap in HSE06 is 2.29 eV, and without phonons nothing is absorbed between the two.", "The transition across r²SCAN+rVV10's least direct gap, at M, is weak: its Kane energy 2|p|²/m is 0.99 eV, as a mean over polarisations (1.5 across c and 0.00 along c). The first transition at that point whose mean Kane energy is 1 eV or more lies 0.31 eV higher.", "Some polarisation reaches 1 per μm at 2.64 eV, and at 2.95 eV all of them do, a spread of 0.31 eV. By axis, it is first reached at 2.64 eV across c and 2.95 eV along c.", "Up to 10 eV, the mean ε₂, smoothed, has a peak of 7.4 at 6.9 eV.", "The mean index rises by 0.1850 from 656 to 486 nm, for an Abbe number of 7.4, which doesn't count, since the crystal absorbs at or near those wavelengths.", "Sunlight (AM1.5G) offers 9.2 mA/cm² above the band gap of 2.29 eV, of which a film 500 nm thick on a mirror, with no reflection at its front, absorbs 4.5 by direct transitions. With only the radiative loss of a perfect absorber with that gap, a film's efficiency would be 8.1%. With so indirect a gap a real film also absorbs with a phonon's help, as silicon does, and could be far more efficient.", "Spin–orbit coupling, which is left out, narrows the least direct gap by 0.11 eV, and may move the onsets by as much."]}, "run_times": {"this_property": ["HSE06 single point with band energies (6 atoms, 50 k-points, bands at 2 k-points): 13 s on 16 vCPUs (AMD EPYC).", "r²SCAN+rVV10 single point with independent-particle optics, 2 runs (6 atoms, 72 k-points): 15 s (1 k-point for the optics, 28 empty bands) and 3.4 min (53 empty bands) on 4 vCPUs (AMD EPYC).", "Together these used 18 vCPU-minutes."]}}